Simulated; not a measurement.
{"formula": "Rb3TiF7", "space_group": "P4/mbm", "property": "infrared spectrum", "method": {"name": "r²SCAN, from the harmonic vibrations at Γ and the Born charges", "program": "dft", "known_error": "In our tests of r²SCAN on 200 measured infrared and Raman lines of 41 crystals, half of the frequencies were within 1.6% and nine in ten within 7%, soft ones worst, but no intensity was compared with a measurement."}, "notes": ["By symmetry, the optical modes are 4A1g + 3B1g + 4B2g + 5Eg, seen in Raman spectra alone; 6A2u + 12Eu, seen in infrared spectra alone; and 3A1u + 3A2g + 5B1u + B2u, seen in neither.", "Only a few kinds of bond are examined in naming a mode's motion, so it may also stretch others.", "The lines are at their harmonic, transverse frequencies. Stability away from Γ wasn't calculated. Intensities are areas, averaged over directions and for a mole of the formula as it's written. A relative one has the largest as 100, and is null where symmetry forbids the line. Brackets give the direction of the field that is absorbed. Only the main shares of the kinetic energy are given.", "The remaining notes are on the crystal's structure and ground state.", "The gap of a halide in r²SCAN is typically 25 to 35% too narrow, by our tests."], "values": {"infrared_active_lines": 18, "strongest_line_cm-1": 561, "its_intensity_km_per_mol": 1438, "total_intensity_km_per_mol": 3029, "highest_polar_longitudinal_frequency_cm-1": 658, "lines": [{"frequency_cm-1": 33, "symmetry": "A2g", "relative_intensity": null, "raman_active": false, "kinetic_energy": "F 99%", "motion": "turns TiF₆ groups"}, {"frequency_cm-1": 41, "symmetry": "B1g", "relative_intensity": null, "raman_active": true, "kinetic_energy": "Rb 69%, F 31%"}, {"frequency_cm-1": 44, "symmetry": "Eu (⊥ c)", "relative_intensity": 2, "raman_active": false, "kinetic_energy": "Rb 76%, F 18%"}, {"frequency_cm-1": 48, "symmetry": "A1u", "relative_intensity": null, "raman_active": false, "kinetic_energy": "Rb 98%"}, {"frequency_cm-1": 53, "symmetry": "Eu (⊥ c)", "relative_intensity": 3, "raman_active": false, "kinetic_energy": "Rb 90%"}, {"frequency_cm-1": 54, "symmetry": "A2u (∥ c)", "relative_intensity": 3, "raman_active": false, "kinetic_energy": "Rb 83%"}, {"frequency_cm-1": 62, "symmetry": "Eg", "relative_intensity": null, "raman_active": true, "kinetic_energy": "F 99%", "motion": "turns TiF₆ groups"}, {"frequency_cm-1": 64, "symmetry": "B1g", "relative_intensity": null, "raman_active": true, "kinetic_energy": "F 69%, Rb 31%", "motion": "turns TiF₆ groups"}, {"frequency_cm-1": 70, "symmetry": "Eu (⊥ c)", "relative_intensity": 1, "raman_active": false, "kinetic_energy": "Rb 89%"}, {"frequency_cm-1": 81, "symmetry": "B1u", "relative_intensity": null, "raman_active": false, "kinetic_energy": "Rb 67%, F 24%"}, {"frequency_cm-1": 90, "symmetry": "Eu (⊥ c)", "relative_intensity": 0, "raman_active": false, "kinetic_energy": "F 54%, Rb 26%, Ti 20%", "motion": "shifts TiF₆ groups"}, {"frequency_cm-1": 91, "symmetry": "A1u", "relative_intensity": null, "raman_active": false, "kinetic_energy": "F 100%"}, {"frequency_cm-1": 91, "symmetry": "A2g", "relative_intensity": null, "raman_active": false, "kinetic_energy": "Rb 99%"}, {"frequency_cm-1": 91, "symmetry": "Eg", "relative_intensity": null, "raman_active": true, "kinetic_energy": "Rb 70%, F 30%"}, {"frequency_cm-1": 93, "symmetry": "A1g", "relative_intensity": null, "raman_active": true, "kinetic_energy": "Rb 100%"}, {"frequency_cm-1": 97, "symmetry": "A2u (∥ c)", "relative_intensity": 2, "raman_active": false, "kinetic_energy": "F 94%"}, {"frequency_cm-1": 103, "symmetry": "Eg", "relative_intensity": null, "raman_active": true, "kinetic_energy": "F 72%, Rb 28%", "motion": "turns TiF₆ groups"}, {"frequency_cm-1": 110, "symmetry": "B1u", "relative_intensity": null, "raman_active": false, "kinetic_energy": "F 51%, Rb 33%, Ti 17%", "motion": "shifts TiF₆ groups"}, {"frequency_cm-1": 115, "symmetry": "Eu (⊥ c)", "relative_intensity": 5, "raman_active": false, "kinetic_energy": "Rb 50%, F 40%"}, {"frequency_cm-1": 119, "symmetry": "B2g", "relative_intensity": null, "raman_active": true, "kinetic_energy": "Rb 100%"}, {"frequency_cm-1": 123, "symmetry": "A2u (∥ c)", "relative_intensity": 11, "raman_active": false, "kinetic_energy": "Rb 56%, F 39%"}, {"frequency_cm-1": 126, "symmetry": "Eu (⊥ c)", "relative_intensity": 15, "raman_active": false, "kinetic_energy": "F 93%"}, {"frequency_cm-1": 143, "symmetry": "B2u", "relative_intensity": null, "raman_active": false, "kinetic_energy": "F 100%", "motion": "bends TiF₆ groups"}, {"frequency_cm-1": 151, "symmetry": "Eu (⊥ c)", "relative_intensity": 0, "raman_active": false, "kinetic_energy": "F 99%"}, {"frequency_cm-1": 151, "symmetry": "A1u", "relative_intensity": null, "raman_active": false, "kinetic_energy": "F 98%", "motion": "bends TiF₆ groups"}, {"frequency_cm-1": 158, "symmetry": "Eu (⊥ c)", "relative_intensity": 1, "raman_active": false, "kinetic_energy": "F 91%"}, {"frequency_cm-1": 168, "symmetry": "B1u", "relative_intensity": null, "raman_active": false, "kinetic_energy": "F 100%", "motion": "bends TiF₆ groups"}, {"frequency_cm-1": 191, "symmetry": "A2u (∥ c)", "relative_intensity": 0, "raman_active": false, "kinetic_energy": "F 99%", "motion": "bends TiF₆ groups"}, {"frequency_cm-1": 270, "symmetry": "B1g", "relative_intensity": null, "raman_active": true, "kinetic_energy": "F 100%", "motion": "bends TiF₆ groups"}, {"frequency_cm-1": 275, "symmetry": "Eu (⊥ c)", "relative_intensity": 3, "raman_active": false, "kinetic_energy": "F 73%, Ti 25%", "motion": "bends TiF₆ groups"}, {"frequency_cm-1": 280, "symmetry": "Eg", "relative_intensity": null, "raman_active": true, "kinetic_energy": "F 100%", "motion": "bends TiF₆ groups"}, {"frequency_cm-1": 285, "symmetry": "B2g", "relative_intensity": null, "raman_active": true, "kinetic_energy": "F 100%", "motion": "bends TiF₆ groups"}, {"frequency_cm-1": 286, "symmetry": "A2g", "relative_intensity": null, "raman_active": false, "kinetic_energy": "F 100%", "motion": "bends TiF₆ groups"}, {"frequency_cm-1": 286, "symmetry": "A1g", "relative_intensity": null, "raman_active": true, "kinetic_energy": "F 100%", "motion": "bends TiF₆ groups"}, {"frequency_cm-1": 288, "symmetry": "Eu (⊥ c)", "relative_intensity": 5, "raman_active": false, "kinetic_energy": "F 73%, Ti 26%", "motion": "bends TiF₆ groups"}, {"frequency_cm-1": 298, "symmetry": "A2u (∥ c)", "relative_intensity": 4, "raman_active": false, "kinetic_energy": "F 68%, Ti 31%", "motion": "bends TiF₆ groups"}, {"frequency_cm-1": 300, "symmetry": "B1u", "relative_intensity": null, "raman_active": false, "kinetic_energy": "F 70%, Ti 30%", "motion": "bends TiF₆ groups"}, {"frequency_cm-1": 482, "symmetry": "Eg", "relative_intensity": null, "raman_active": true, "kinetic_energy": "F 100%", "motion": "stretches Ti–F antisymmetrically"}, {"frequency_cm-1": 485, "symmetry": "A1g", "relative_intensity": null, "raman_active": true, "kinetic_energy": "F 100%", "motion": "stretches Ti–F antisymmetrically"}, {"frequency_cm-1": 504, "symmetry": "B2g", "relative_intensity": null, "raman_active": true, "kinetic_energy": "F 100%", "motion": "stretches Ti–F antisymmetrically"}, {"frequency_cm-1": 561, "symmetry": "Eu (⊥ c)", "relative_intensity": 100, "raman_active": false, "kinetic_energy": "F 57%, Ti 43%", "motion": "stretches Ti–F antisymmetrically"}, {"frequency_cm-1": 573, "symmetry": "B1u", "relative_intensity": null, "raman_active": false, "kinetic_energy": "F 56%, Ti 44%", "motion": "stretches Ti–F antisymmetrically"}, {"frequency_cm-1": 575, "symmetry": "A2u (∥ c)", "relative_intensity": 56, "raman_active": false, "kinetic_energy": "F 55%, Ti 45%", "motion": "stretches Ti–F antisymmetrically"}, {"frequency_cm-1": 610, "symmetry": "B2g", "relative_intensity": null, "raman_active": true, "kinetic_energy": "F 100%", "motion": "stretches Ti–F symmetrically"}, {"frequency_cm-1": 611, "symmetry": "A1g", "relative_intensity": null, "raman_active": true, "kinetic_energy": "F 100%", "motion": "stretches Ti–F symmetrically"}, {"frequency_cm-1": 625, "symmetry": "Eu (⊥ c)", "relative_intensity": 0, "raman_active": false, "kinetic_energy": "F 55%, Ti 44%", "motion": "stretches Ti–F antisymmetrically"}]}, "structure": {"cell": {"a": 8.075, "c": 5.949}, "sites": [["Rb", "2a", 0, 0, 0], ["Rb", "4h", 0.1898, 0.6898, 0.5], ["Ti", "2d", 0, 0.5, 0], ["F", "2b", 0, 0, 0.5], ["F", "4g", 0.1636, 0.6636, 0], ["F", "8k", 0.3863, 0.8863, 0.2263]], "relaxed_in": "r²SCAN", "starting_structure": "a measured one from the Crystallography Open Database"}, "ground_state": {"method": "r²SCAN", "program": "dft", "energy_above_hull_meV_per_atom": 7, "magnetic_order": "none"}, "notes_on_the_results": {"notes": ["The Born charges, as means over directions and each element's atoms, are 1.25 for Rb, 4.30 for Ti and −1.15 for F. A line's dipole needn't follow from the mean Born charges, since their principal values run from −2.00 to −0.72 for F."]}, "run_times": {"this_property": ["r²SCAN DFPT Γ-point phonons, permittivity and Born charges with their ground state (22 atoms, 24 k-points, further k-points of its own for the field's response): 43 s on 16 vCPUs (AMD EPYC)."]}}